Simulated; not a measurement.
{"formula": "Y2MnIr4Ga3", "space_group": "P-4m2", "property": "magnetic ground state among collinear orders", "method": {"name": "r²SCAN", "program": "dft", "known_error": "On metals of V to Ni other than oxides and halides in our tests, it told rightly whether a magnet has a net moment or is an antiferromagnet in 82 of 96, made strong magnets' net moments 14% too large on average, and gave moments to 13 of 22 that have no magnetic order. Its competing phases and elements may have used any of our builds. Put on one zero, their energies agreed within 0.13 meV per atom in nine of ten, but about one magnetic run in fifty ended in another state."}, "notes": ["The moments are spins alone, and a site's is that within a sphere whose radius is about 0.4 of its atom's shortest bond.", "A label such as Ir2 counts that element's sites, in the structure's order.", "The values with spin–orbit coupling rest on a further run, with no atom moved and the spins started along c. All the others leave it out.", "Plain r²SCAN's moments in the antiferromagnetic metals that we tested were about right where the measured ones are large, but 1 to 2 μB too high where those are about 2 μB or less. Plain r²SCAN also gives moments, small or large, to many metals that have no magnetic order."], "caution": "Some of these results are doubtful; see the notes after them.", "structure": {"cell": {"a": 4.199, "c": 10.168}, "sites": [["Y", "2g", 0, 0.5, 0.2657], ["Mn", "1a", 0, 0, 0], ["Ir", "1c", 0.5, 0.5, 0.5], ["Ir", "1d", 0, 0, 0.5], ["Ir", "2g", 0, 0.5, 0.8665], ["Ga", "1b", 0.5, 0.5, 0], ["Ga", "2g", 0, 0.5, 0.6274]], "relaxed_in": "r²SCAN", "starting_structure": "a calculated one from the Alexandria database"}, "values": {"magnetic_order": "antiferromagnetic", "kind_of_order_is_decided_in_this_method": true, "net_moment_μB_per_formula_unit": 0.0, "site_moments_μB": {"Mn": [3.64, -3.64], "Ir2": [0.05, -0.05]}, "with_spin_orbit": {"sizes_of_spin_moments_μB": {"Mn": 3.61}}, "without_it_on_the_same_k_points": {"sizes_of_spin_moments_μB": {"Mn": 3.64}}, "list_of_orders": [{"order": "the ground state's order (spins opposed in all of the Mn–Mn pairs at 4.20 Å and none at 10.17 Å)", "energy_meV_per_magnetic_atom": -246}, {"order": "spins opposed in all of the Mn–Mn pairs at 4.20 Å and all at 10.17 Å", "energy_meV_per_magnetic_atom": -214}, {"order": "spins opposed in half of the Mn–Mn pairs at 4.20 Å and all at 10.17 Å", "energy_meV_per_magnetic_atom": -121}, {"order": "parallel spins", "energy_meV_per_magnetic_atom": 0}]}, "ground_state": {"method": "r²SCAN", "program": "dft", "energy_above_hull_meV_per_atom": 26}, "notes_on_the_results": {"notes": ["By their coarse meshes of k-points, the list's energies can be several meV off.", "Spins are opposed in all of the Mn–Mn pairs at 4.20 Å and in none at 5.94 Å. The spins form alternating (110) layers, 3.0 Å apart.", "This is the lowest state found from 13 collinear starts. The list's distances and energies, per Mn, are from rougher runs with fewer k-points, on one structure close to the final one. With the two compared states relaxed and with the full k-points, this state lies 177 meV per Mn below parallel spins. The list leaves out further states, from +4.4 up."]}}